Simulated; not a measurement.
{"material": "amorphous Ga₀.₉Al₀.₁O₁.₀₉N₀.₂₇ on GaN", "family": "amorphous insulators on GaN and silicon carbide", "design": {"channel": "GaN", "host": "Ga", "guest": "Al", "share": 0.1, "nitrogen": 0.2}, "what": "one periodic stack of amorphous Ga₀.₉Al₀.₁O₁.₀₉N₀.₂₇ and GaN(0001), with two interfaces", "formula": "Al6Ga171H18N137O69", "method": "Quenched from the melt with the learned potential PET-MAD, and partly relaxed in r²SCAN with the channel's inner planes held. The barriers use this stack's line-up, HSE06 edges for the channel, and dielectric-dependent PBE0 edges for the vibrating glass. The channel is two mirrored halves, whose backs are capped with hydrogen and face each other across a gap.", "check_against_measurements": {"summary": "Barriers for holes were compared with 18 photoemission values from three groups, mostly of simple oxides on GaN. A change of insulator within one group's values was 0.63 eV off, against 1.03 eV for predicting no change, but among the metal oxides alone it was hardly better than predicting no change. Barriers for electrons failed the same check (1.6 eV off, no better than no change), and oxynitrides, the interface's own dipole and the other properties are unchecked.", "properties": {"barrier for holes": {"bar": "missed, with an error in a change of 0.63 eV, where 0.5 was allowed and predicting no change gives 1.03", "least_change_taken_as_resolved": "0.65 eV"}}, "failed": {"barrier for electrons": "an error in a change of 1.63 eV, against a bar of 0.50 and 1.60 for predicting no change"}}, "known_limit": "Against 12 measured cases on GaN and SiC, ten of this method's conduction edges were within about 0.8 eV, as often high as low. MgO's was about 3 eV too low, and that of an oxide of Al and Ti 1.5 eV too high. So a change in the barrier for electrons between insulators was no better than predicting none.", "caveats": ["By our own rule, a cell is partly crystallised if its cations' strongest Bragg peak is over half a perfect crystal's. Glassy ones have 0.15 to 0.4 of it, and some lie between.", "The hybrid's gaps of these glasses can miss those of real films by about 2 eV either way. Silica's is 9.9 eV against a measured 8.9 (Afanas'ev and Stesmans, 2000), and MgO's barriers on GaN are 2.3 eV for holes and 0.1 for electrons, against a measured 1.2 and 2.8 (Supardan and colleagues, 2019)."], "against_photoemission": "This very pair wasn't compared. In the check's Ga₂O₃ on GaN, the insulator's conduction edge over the channel's valence edge is 0.38 eV below one group's measured value, and the barrier for holes is within 0.1 eV of one group's measured value. Nitrogen moves the valence edge, and this design may miss by another amount.", "quench_ps": 13.8, "partly_crystallised": false, "strongest_bragg_peak_of_the_cations": 0.249, "barriers_ev": {"electrons": 0.472, "holes": 0.428}, "r2scan_gap_at_one_k_point_ev": 1.811, "largest_force_left_ev_angstrom": 0.057, "structure_from_learned_potential": {"lattice_angstrom": [[9.567, 5.524, 0.0], [-9.567, 5.524, 0.0], [0.0, 0.0, 48.435]], "sites_fractional": [["Ga", 0.9987, 0.4984, 0.5788], ["Ga", 0.1603, 0.8269, 0.5804], ["Ga", 0.9943, 0.9982, 0.5762], ["Ga", 0.1641, 0.3297, 0.5796], ["Ga", 0.3335, 0.6655, 0.578], ["Ga", 0.3284, 0.1631, 0.5806], ["Ga", 0.4972, 0.4945, 0.5806], ["Ga", 0.661, 0.8294, 0.5781], ["Ga", 0.4939, 0.9955, 0.5772], ["Ga", 0.6612, 0.3328, 0.5788], ["Ga", 0.8293, 0.6696, 0.5833], ["Ga", 0.829, 0.1636, 0.5773], ["N", 0.1627, 0.6643, 0.5656], ["N", 0.3251, 0.9949, 0.5663], ["N", 0.1644, 0.1648, 0.5658], ["N", 0.3308, 0.4953, 0.5664], ["N", 0.4992, 0.833, 0.5647], ["N", 0.4938, 0.3273, 0.5656], ["N", 0.6649, 0.6642, 0.5666], ["N", 0.8267, 0.997, 0.5646], ["N", 0.6629, 0.1663, 0.5654], ["N", 0.8312, 0.5028, 0.5684], ["N", 0.9954, 0.8287, 0.5667], ["N", 0.9979, 0.3316, 0.5659], ["Ga", 0.1664, 0.6669, 0.5256], ["Ga", 0.3316, 0.9996, 0.5259], ["Ga", 0.1675, 0.1672, 0.5256], ["Ga", 0.3334, 0.4991, 0.526], ["Ga", 0.5003, 0.8334, 0.525], ["Ga", 0.4988, 0.3325, 0.5258], ["Ga", 0.6669, 0.6659, 0.5263], ["Ga", 0.832, 0.9994, 0.5248], ["Ga", 0.6661, 0.1669, 0.5253], ["Ga", 0.8331, 0.5013, 0.5266], ["Ga", 0.9992, 0.8314, 0.5261], ["Ga", 0.0005, 0.3335, 0.5256], ["N", 0.0, 0.5, 0.5125], ["N", 0.1667, 0.8333, 0.5125], ["N", 0.0, 0.0, 0.5125], ["N", 0.1667, 0.3333, 0.5125], ["N", 0.3333, 0.6667, 0.5125], ["N", 0.3333, 0.1667, 0.5125], ["N", 0.5, 0.5, 0.5125], ["N", 0.6667, 0.8333, 0.5125], ["N", 0.5, 0.0, 0.5125], ["N", 0.6667, 0.3333, 0.5125], ["N", 0.8333, 0.6667, 0.5125], ["N", 0.8333, 0.1667, 0.5125], ["Ga", 0.0, 0.5, 0.472], ["Ga", 0.1667, 0.8333, 0.472], ["Ga", 0.0, 0.0, 0.472], ["Ga", 0.1667, 0.3333, 0.472], ["Ga", 0.3333, 0.6667, 0.472], ["Ga", 0.3333, 0.1667, 0.472], ["Ga", 0.5, 0.5, 0.472], ["Ga", 0.6667, 0.8333, 0.472], ["Ga", 0.5, 0.0, 0.472], ["Ga", 0.6667, 0.3333, 0.472], ["Ga", 0.8333, 0.6667, 0.472], ["Ga", 0.8333, 0.1667, 0.472], ["N", 0.1667, 0.6667, 0.4588], ["N", 0.3333, 1.0, 0.4588], ["N", 0.1667, 0.1667, 0.4588], ["N", 0.3333, 0.5, 0.4588], ["N", 0.5, 0.8333, 0.4588], ["N", 0.5, 0.3333, 0.4588], ["N", 0.6667, 0.6667, 0.4588], ["N", 0.8333, 1.0, 0.4588], ["N", 0.6667, 0.1667, 0.4588], ["N", 0.8333, 0.5, 0.4588], ["N", 0.0, 0.8333, 0.4588], ["N", 1.0, 0.3333, 0.4588], ["Ga", 0.1667, 0.6667, 0.4184], ["Ga", 0.3333, 1.0, 0.4184], ["Ga", 0.1667, 0.1667, 0.4184], ["Ga", 0.3333, 0.5, 0.4184], ["Ga", 0.5, 0.8333, 0.4184], ["Ga", 0.5, 0.3333, 0.4184], ["Ga", 0.6667, 0.6667, 0.4184], ["Ga", 0.8333, 1.0, 0.4184], ["Ga", 0.6667, 0.1667, 0.4184], ["Ga", 0.8333, 0.5, 0.4184], ["Ga", 0.0, 0.8333, 0.4184], ["Ga", 1.0, 0.3333, 0.4184], ["N", 0.0, 0.5, 0.4052], ["N", 0.1667, 0.8333, 0.4052], ["N", 0.0, 0.0, 0.4052], ["N", 0.1667, 0.3333, 0.4052], ["N", 0.3333, 0.6667, 0.4052], ["N", 0.3333, 0.1667, 0.4052], ["N", 0.5, 0.5, 0.4052], ["N", 0.6667, 0.8333, 0.4052], ["N", 0.5, 0.0, 0.4052], ["N", 0.6667, 0.3333, 0.4052], ["N", 0.8333, 0.6667, 0.4052], ["N", 0.8333, 0.1667, 0.4052], ["Ga", 0.0, 0.5, 0.3648], ["Ga", 0.1667, 0.8333, 0.3648], ["Ga", 0.0, 0.0, 0.3648], ["Ga", 0.1667, 0.3333, 0.3648], ["Ga", 0.3333, 0.6667, 0.3648], ["Ga", 0.3333, 0.1667, 0.3648], ["Ga", 0.5, 0.5, 0.3648], ["Ga", 0.6667, 0.8333, 0.3648], ["Ga", 0.5, 0.0, 0.3648], ["Ga", 0.6667, 0.3333, 0.3648], ["Ga", 0.8333, 0.6667, 0.3648], ["Ga", 0.8333, 0.1667, 0.3648], ["N", 0.1667, 0.6667, 0.3516], ["N", 0.3333, 1.0, 0.3516], ["N", 0.1667, 0.1667, 0.3516], ["N", 0.3333, 0.5, 0.3516], ["N", 0.5, 0.8333, 0.3516], ["N", 0.5, 0.3333, 0.3516], ["N", 0.6667, 0.6667, 0.3516], ["N", 0.8333, 1.0, 0.3516], ["N", 0.6667, 0.1667, 0.3516], ["N", 0.8333, 0.5, 0.3516], ["N", 0.0, 0.8333, 0.3516], ["N", 1.0, 0.3333, 0.3516], ["H", 0.3333, 1.0, 0.3305], ["H", 0.1667, 0.1667, 0.3305], ["H", 0.3333, 0.5, 0.3305], ["H", 0.5, 0.8333, 0.3305], ["H", 0.6667, 0.6667, 0.3305], ["H", 0.6667, 0.1667, 0.3305], ["H", 0.8333, 0.5, 0.3305], ["H", 0.0, 0.8333, 0.3305], ["H", 1.0, 0.3333, 0.3305], ["Ga", 0.0006, 0.4963, 0.001], ["Ga", 0.1709, 0.8355, 0.0021], ["Ga", 0.0063, 0.0051, 0.9974], ["Ga", 0.1762, 0.3381, 0.9986], ["Ga", 0.3321, 0.6656, 0.002], ["Ga", 0.3394, 0.1702, 0.0002], ["Ga", 0.5093, 0.5027, 0.9985], ["Ga", 0.6729, 0.8317, 0.0013], ["Ga", 0.5076, 0.9961, 0.0003], ["Ga", 0.67, 0.3335, 0.0015], ["Ga", 0.8414, 0.666, 0.9979], ["Ga", 0.8404, 0.1689, 0.0017], ["N", 0.1652, 0.6655, 0.0142], ["N", 0.3411, 0.0024, 0.013], ["N", 0.1725, 0.17, 0.0128], ["N", 0.3418, 0.5024, 0.0129], ["N", 0.5025, 0.8296, 0.0137], ["N", 0.5044, 0.3358, 0.0134], ["N", 0.6749, 0.6648, 0.0131], ["N", 0.8391, 0.0015, 0.0138], ["N", 0.6698, 0.1656, 0.0135], ["N", 0.8371, 0.5003, 0.0135], ["N", 0.0031, 0.8363, 0.0121], ["N", 0.0095, 0.3357, 0.0133], ["Ga", 0.1662, 0.6663, 0.0543], ["Ga", 0.3348, 0.0009, 0.0536], ["Ga", 0.1667, 0.1668, 0.053], ["Ga", 0.3346, 0.4995, 0.0533], ["Ga", 0.5006, 0.833, 0.054], ["Ga", 0.5002, 0.334, 0.0536], ["Ga", 0.6677, 0.6658, 0.0533], ["Ga", 0.8348, 0.0001, 0.0536], ["Ga", 0.6668, 0.1663, 0.0539], ["Ga", 0.834, 0.501, 0.0537], ["Ga", 0.9993, 0.8339, 0.0529], ["Ga", 0.002, 0.3339, 0.0537], ["N", 0.0, 0.5, 0.0668], ["N", 0.1667, 0.8333, 0.0668], ["N", 0.0, 0.0, 0.0668], ["N", 0.1667, 0.3333, 0.0668], ["N", 0.3333, 0.6667, 0.0668], ["N", 0.3333, 0.1667, 0.0668], ["N", 0.5, 0.5, 0.0668], ["N", 0.6667, 0.8333, 0.0668], ["N", 0.5, 0.0, 0.0668], ["N", 0.6667, 0.3333, 0.0668], ["N", 0.8333, 0.6667, 0.0668], ["N", 0.8333, 0.1667, 0.0668], ["Ga", 0.0, 0.5, 0.1072], ["Ga", 0.1667, 0.8333, 0.1072], ["Ga", 0.0, 0.0, 0.1072], ["Ga", 0.1667, 0.3333, 0.1072], ["Ga", 0.3333, 0.6667, 0.1072], ["Ga", 0.3333, 0.1667, 0.1072], ["Ga", 0.5, 0.5, 0.1072], ["Ga", 0.6667, 0.8333, 0.1072], ["Ga", 0.5, 0.0, 0.1072], ["Ga", 0.6667, 0.3333, 0.1072], ["Ga", 0.8333, 0.6667, 0.1072], ["Ga", 0.8333, 0.1667, 0.1072], ["N", 0.1667, 0.6667, 0.1205], ["N", 0.3333, 1.0, 0.1205], ["N", 0.1667, 0.1667, 0.1205], ["N", 0.3333, 0.5, 0.1205], ["N", 0.5, 0.8333, 0.1205], ["N", 0.5, 0.3333, 0.1205], ["N", 0.6667, 0.6667, 0.1205], ["N", 0.8333, 1.0, 0.1205], ["N", 0.6667, 0.1667, 0.1205], ["N", 0.8333, 0.5, 0.1205], ["N", 0.0, 0.8333, 0.1205], ["N", 1.0, 0.3333, 0.1205], ["Ga", 0.1667, 0.6667, 0.1609], ["Ga", 0.3333, 1.0, 0.1609], ["Ga", 0.1667, 0.1667, 0.1609], ["Ga", 0.3333, 0.5, 0.1609], ["Ga", 0.5, 0.8333, 0.1609], ["Ga", 0.5, 0.3333, 0.1609], ["Ga", 0.6667, 0.6667, 0.1609], ["Ga", 0.8333, 1.0, 0.1609], ["Ga", 0.6667, 0.1667, 0.1609], ["Ga", 0.8333, 0.5, 0.1609], ["Ga", 0.0, 0.8333, 0.1609], ["Ga", 1.0, 0.3333, 0.1609], ["N", 0.0, 0.5, 0.1741], ["N", 0.1667, 0.8333, 0.1741], ["N", 0.0, 0.0, 0.1741], ["N", 0.1667, 0.3333, 0.1741], ["N", 0.3333, 0.6667, 0.1741], ["N", 0.3333, 0.1667, 0.1741], ["N", 0.5, 0.5, 0.1741], ["N", 0.6667, 0.8333, 0.1741], ["N", 0.5, 0.0, 0.1741], ["N", 0.6667, 0.3333, 0.1741], ["N", 0.8333, 0.6667, 0.1741], ["N", 0.8333, 0.1667, 0.1741], ["Ga", 0.0, 0.5, 0.2145], ["Ga", 0.1667, 0.8333, 0.2145], ["Ga", 0.0, 0.0, 0.2145], ["Ga", 0.1667, 0.3333, 0.2145], ["Ga", 0.3333, 0.6667, 0.2145], ["Ga", 0.3333, 0.1667, 0.2145], ["Ga", 0.5, 0.5, 0.2145], ["Ga", 0.6667, 0.8333, 0.2145], ["Ga", 0.5, 0.0, 0.2145], ["Ga", 0.6667, 0.3333, 0.2145], ["Ga", 0.8333, 0.6667, 0.2145], ["Ga", 0.8333, 0.1667, 0.2145], ["N", 0.1667, 0.6667, 0.2277], ["N", 0.3333, 1.0, 0.2277], ["N", 0.1667, 0.1667, 0.2277], ["N", 0.3333, 0.5, 0.2277], ["N", 0.5, 0.8333, 0.2277], ["N", 0.5, 0.3333, 0.2277], ["N", 0.6667, 0.6667, 0.2277], ["N", 0.8333, 1.0, 0.2277], ["N", 0.6667, 0.1667, 0.2277], ["N", 0.8333, 0.5, 0.2277], ["N", 0.0, 0.8333, 0.2277], ["N", 1.0, 0.3333, 0.2277], ["H", 0.3333, 1.0, 0.2488], ["H", 0.1667, 0.1667, 0.2488], ["H", 0.3333, 0.5, 0.2488], ["H", 0.5, 0.8333, 0.2488], ["H", 0.6667, 0.6667, 0.2488], ["H", 0.6667, 0.1667, 0.2488], ["H", 0.8333, 0.5, 0.2488], ["H", 0.0, 0.8333, 0.2488], ["H", 1.0, 0.3333, 0.2488], ["Al", 0.147, 0.6566, 0.9503], ["O", 0.94, 0.297, 0.6681], ["N", 0.9963, 0.7243, 0.8153], ["O", 0.7879, 0.7177, 0.9108], ["O", 0.3434, 0.6898, 0.6144], ["Ga", 0.3651, 0.5352, 0.9455], ["N", 0.3804, 0.125, 0.7181], ["O", 0.5669, 0.6378, 0.6694], ["N", 0.4271, 0.4735, 0.7124], ["O", 0.1335, 0.2982, 0.6183], ["Ga", 0.8335, 0.8271, 0.8771], ["Ga", 0.5673, 0.647, 0.8315], ["Ga", 0.9652, 0.098, 0.8407], ["O", 0.3459, 0.7383, 0.8043], ["O", 0.2109, 0.2266, 0.7283], ["N", 0.0893, 0.0248, 0.662], ["O", 0.921, 0.1505, 0.7101], ["O", 0.8524, 0.4642, 0.9105], ["Ga", 0.043, 0.6308, 0.7887], ["O", 0.9909, 0.4942, 0.8579], ["Ga", 0.9082, 0.6513, 0.922], ["N", 0.6862, 0.7842, 0.7265], ["O", 0.5644, 0.964, 0.8223], ["O", 0.2043, 0.5007, 0.8939], ["Ga", 0.3233, 0.9876, 0.6321], ["O", 0.8371, 0.7066, 0.6236], ["O", 0.3151, 0.7911, 0.8739], ["Ga", 0.5585, 0.8628, 0.9392], ["O", 0.9712, 0.9897, 0.6139], ["O", 0.9261, 0.4355, 0.7179], ["Al", 0.253, 0.5785, 0.7853], ["Ga", 0.8185, 0.9924, 0.6306], ["O", 0.5716, 0.7043, 0.7969], ["Ga", 0.6426, 0.6607, 0.6342], ["Ga", 0.206, 0.8439, 0.8945], ["N", 0.4656, 0.6887, 0.9204], ["Ga", 0.4823, 0.8999, 0.7872], ["N", 0.8645, 0.0093, 0.8719], ["O", 0.7119, 0.4374, 0.8584], ["Ga", 0.1168, 0.8917, 0.8416], ["O", 0.7237, 0.9759, 0.9188], ["Ga", 0.3475, 0.0004, 0.9504], ["O", 0.4839, 0.4538, 0.8287], ["O", 0.6556, 0.32, 0.7518], ["O", 0.9706, 0.2934, 0.898], ["Ga", 0.9783, 0.0362, 0.6897], ["Al", 0.5519, 0.3475, 0.8407], ["Ga", 0.7936, 0.118, 0.8923], ["Ga", 0.4798, 0.1052, 0.6865], ["N", 0.3278, 0.1606, 0.6208], ["O", 0.3421, 0.0042, 0.9133], ["O", 0.2367, 0.6089, 0.6657], ["Ga", 0.2959, 0.2956, 0.8301], ["O", 0.4862, 0.2714, 0.6714], ["Ga", 0.1865, 0.6552, 0.6312], ["O", 0.3008, 0.9423, 0.8269], ["O", 0.2232, 0.2269, 0.9077], ["Ga", 0.1395, 0.3083, 0.8864], ["N", 0.8214, 0.1578, 0.6172], ["O", 0.9694, 0.7617, 0.8702], ["Ga", 0.8647, 0.7855, 0.7318], ["N", 0.1538, 0.8192, 0.6217], ["Ga", 0.3607, 0.5398, 0.6795], ["N", 0.0143, 0.0358, 0.9586], ["Ga", 0.0035, 0.8763, 0.7914], ["Ga", 0.1834, 0.1804, 0.9459], ["O", 0.6683, 0.8284, 0.6171], ["Ga", 0.0867, 0.6024, 0.7309], ["Ga", 0.6655, 0.7799, 0.7667], ["O", 0.6853, 0.1701, 0.869], ["O", 0.7362, 0.6981, 0.8481], ["O", 0.4909, 0.9661, 0.9611], ["O", 0.2699, 0.3347, 0.6694], ["Al", 0.025, 0.489, 0.8935], ["O", 0.1897, 0.661, 0.7629], ["Ga", 0.6581, 0.159, 0.6286], ["Ga", 0.7728, 0.1235, 0.6856], ["O", 0.191, 0.9823, 0.8751], ["O", 0.8715, 0.2027, 0.825], ["N", 0.5234, 0.4908, 0.6183], ["Ga", 0.7936, 0.4664, 0.7354], ["Ga", 0.5227, 0.148, 0.7434], ["O", 0.6079, 0.0601, 0.7143], ["Ga", 0.337, 0.1536, 0.8918], ["O", 0.2172, 0.3571, 0.9596], ["N", 0.6864, 0.8379, 0.9629], ["Ga", 0.0149, 0.3444, 0.7031], ["N", 0.1338, 0.2896, 0.8462], ["Ga", 0.5175, 0.3338, 0.9456], ["O", 0.5209, 0.2984, 0.908], ["Ga", 0.8612, 0.6155, 0.8459], ["Ga", 0.289, 0.7727, 0.6874], ["Ga", 0.3913, 0.8284, 0.8389], ["O", 0.9373, 0.604, 0.7568], ["O", 0.6512, 0.3144, 0.6176], ["O", 0.7706, 0.6023, 0.7161], ["O", 0.2983, 0.4671, 0.7711], ["Ga", 0.6827, 0.1489, 0.8317], ["O", 0.5665, 0.2203, 0.8203], ["Ga", 0.6089, 0.6147, 0.7064], ["Ga", 0.9869, 0.3205, 0.6318], ["O", 0.4562, 0.6951, 0.8524], ["Al", 0.3909, 0.0965, 0.8058], ["O", 0.3918, 0.2442, 0.8585], ["O", 0.9926, 0.496, 0.9618], ["O", 0.0274, 0.9855, 0.8233], ["O", 0.4907, 0.0128, 0.6155], ["Al", 0.2789, 0.4078, 0.7377], ["N", 0.3476, 0.1696, 0.9602], ["O", 0.428, 0.7521, 0.7028], ["O", 0.592, 0.9008, 0.7603], ["O", 0.6738, 0.3381, 0.9631], ["O", 0.0247, 0.4938, 0.6178], ["O", 0.0871, 0.494, 0.8033], ["Ga", 0.1936, 0.0489, 0.736], ["O", 0.3109, 0.1951, 0.8029], ["O", 0.8463, 0.1828, 0.9637], ["N", 0.521, 0.5071, 0.9575], ["Ga", 0.8434, 0.0166, 0.9489], ["O", 0.0136, 0.9403, 0.7177], ["O", 0.8509, 0.8197, 0.7694], ["O", 0.8374, 0.6593, 0.9588], ["O", 0.645, 0.1484, 0.6661], ["Ga", 0.0135, 0.8687, 0.6357], ["Ga", 0.3665, 0.2872, 0.6991], ["O", 0.3562, 0.9427, 0.6676], ["O", 0.8021, 0.9834, 0.6689], ["O", 0.177, 0.4684, 0.7189], ["Ga", 0.5806, 0.8783, 0.7215], ["Ga", 0.688, 0.3154, 0.8919], ["O", 0.4505, 0.0429, 0.7757], ["Ga", 0.6857, 0.6832, 0.9447], ["O", 0.7147, 0.2048, 0.9182], ["O", 0.2858, 0.634, 0.9642], ["Ga", 0.024, 0.3833, 0.8342], ["Ga", 0.1922, 0.1939, 0.6415], ["O", 0.193, 0.8275, 0.9638], ["O", 0.1517, 0.9516, 0.768], ["Ga", 0.4993, 0.3279, 0.6343], ["Ga", 0.8214, 0.3237, 0.9454], ["O", 0.1403, 0.7432, 0.7068], ["Ga", 0.3749, 0.6656, 0.887], ["N", 0.0944, 0.6761, 0.9148]]}, "structure_after_r2scan": {"lattice_angstrom": [[9.567, 5.524, 0.0], [-9.567, 5.524, 0.0], [0.0, 0.0, 48.435]], "sites_fractional": [["Ga", 0.9991, 0.4978, 0.5792], ["Ga", 0.1602, 0.826, 0.5806], ["Ga", 0.9941, 0.9973, 0.5762], ["Ga", 0.1632, 0.3283, 0.5799], ["Ga", 0.3328, 0.6643, 0.5781], ["Ga", 0.3284, 0.1619, 0.5808], ["Ga", 0.4967, 0.4932, 0.5809], ["Ga", 0.6609, 0.8287, 0.5781], ["Ga", 0.4932, 0.9946, 0.5772], ["Ga", 0.6608, 0.3318, 0.5791], ["Ga", 0.8289, 0.6687, 0.5834], ["Ga", 0.8288, 0.163, 0.5774], ["N", 0.1625, 0.6636, 0.5657], ["N", 0.3248, 0.9941, 0.5663], ["N", 0.1644, 0.1641, 0.5659], ["N", 0.3301, 0.494, 0.5665], ["N", 0.4987, 0.832, 0.5648], ["N", 0.4938, 0.3266, 0.5658], ["N", 0.6644, 0.6631, 0.5666], ["N", 0.8267, 0.9964, 0.5646], ["N", 0.6625, 0.1653, 0.5655], ["N", 0.8312, 0.5017, 0.5685], ["N", 0.9953, 0.8278, 0.5667], ["N", 0.9977, 0.331, 0.566], ["Ga", 0.1663, 0.6669, 0.5257], ["Ga", 0.3315, 0.9995, 0.526], ["Ga", 0.1676, 0.1673, 0.5257], ["Ga", 0.3333, 0.4988, 0.5262], ["Ga", 0.5002, 0.8333, 0.5251], ["Ga", 0.4987, 0.3324, 0.526], ["Ga", 0.6668, 0.6657, 0.5263], ["Ga", 0.8319, 0.9994, 0.5249], ["Ga", 0.6661, 0.1668, 0.5254], ["Ga", 0.8331, 0.5012, 0.5268], ["Ga", 0.9992, 0.8312, 0.5261], ["Ga", 0.0005, 0.3336, 0.5257], ["N", 0.0, 0.5, 0.5125], ["N", 0.1667, 0.8333, 0.5125], ["N", 0.0, 0.0, 0.5125], ["N", 0.1667, 0.3333, 0.5125], ["N", 0.3333, 0.6667, 0.5125], ["N", 0.3333, 0.1667, 0.5125], ["N", 0.5, 0.5, 0.5125], ["N", 0.6667, 0.8333, 0.5125], ["N", 0.5, 0.0, 0.5125], ["N", 0.6667, 0.3333, 0.5125], ["N", 0.8333, 0.6667, 0.5125], ["N", 0.8333, 0.1667, 0.5125], ["Ga", 0.0, 0.5, 0.472], ["Ga", 0.1667, 0.8333, 0.472], ["Ga", 0.0, 0.0, 0.472], ["Ga", 0.1667, 0.3333, 0.472], ["Ga", 0.3333, 0.6667, 0.472], ["Ga", 0.3333, 0.1667, 0.472], ["Ga", 0.5, 0.5, 0.472], ["Ga", 0.6667, 0.8333, 0.472], ["Ga", 0.5, 0.0, 0.472], ["Ga", 0.6667, 0.3333, 0.472], ["Ga", 0.8333, 0.6667, 0.472], ["Ga", 0.8333, 0.1667, 0.472], ["N", 0.1667, 0.6667, 0.4588], ["N", 0.3333, 1.0, 0.4588], ["N", 0.1667, 0.1667, 0.4588], ["N", 0.3333, 0.5, 0.4588], ["N", 0.5, 0.8333, 0.4588], ["N", 0.5, 0.3333, 0.4588], ["N", 0.6667, 0.6667, 0.4588], ["N", 0.8333, 1.0, 0.4588], ["N", 0.6667, 0.1667, 0.4588], ["N", 0.8333, 0.5, 0.4588], ["N", 0.0, 0.8333, 0.4588], ["N", 1.0, 0.3333, 0.4588], ["Ga", 0.1667, 0.6667, 0.4184], ["Ga", 0.3333, 1.0, 0.4184], ["Ga", 0.1667, 0.1667, 0.4184], ["Ga", 0.3333, 0.5, 0.4184], ["Ga", 0.5, 0.8333, 0.4184], ["Ga", 0.5, 0.3333, 0.4184], ["Ga", 0.6667, 0.6667, 0.4184], ["Ga", 0.8333, 1.0, 0.4184], ["Ga", 0.6667, 0.1667, 0.4184], ["Ga", 0.8333, 0.5, 0.4184], ["Ga", 0.0, 0.8333, 0.4184], ["Ga", 1.0, 0.3333, 0.4184], ["N", 0.0, 0.5, 0.4052], ["N", 0.1667, 0.8333, 0.4052], ["N", 0.0, 0.0, 0.4052], ["N", 0.1667, 0.3333, 0.4052], ["N", 0.3333, 0.6667, 0.4052], ["N", 0.3333, 0.1667, 0.4052], ["N", 0.5, 0.5, 0.4052], ["N", 0.6667, 0.8333, 0.4052], ["N", 0.5, 0.0, 0.4052], ["N", 0.6667, 0.3333, 0.4052], ["N", 0.8333, 0.6667, 0.4052], ["N", 0.8333, 0.1667, 0.4052], ["Ga", 0.0, 0.5, 0.3648], ["Ga", 0.1667, 0.8333, 0.3648], ["Ga", 0.0, 0.0, 0.3648], ["Ga", 0.1667, 0.3333, 0.3648], ["Ga", 0.3333, 0.6667, 0.3648], ["Ga", 0.3333, 0.1667, 0.3648], ["Ga", 0.5, 0.5, 0.3648], ["Ga", 0.6667, 0.8333, 0.3648], ["Ga", 0.5, 0.0, 0.3648], ["Ga", 0.6667, 0.3333, 0.3648], ["Ga", 0.8333, 0.6667, 0.3648], ["Ga", 0.8333, 0.1667, 0.3648], ["N", 0.1667, 0.6667, 0.3516], ["N", 0.3333, 1.0, 0.3516], ["N", 0.1667, 0.1667, 0.3516], ["N", 0.3333, 0.5, 0.3516], ["N", 0.5, 0.8333, 0.3516], ["N", 0.5, 0.3333, 0.3516], ["N", 0.6667, 0.6667, 0.3516], ["N", 0.8333, 1.0, 0.3516], ["N", 0.6667, 0.1667, 0.3516], ["N", 0.8333, 0.5, 0.3516], ["N", 0.0, 0.8333, 0.3516], ["N", 1.0, 0.3333, 0.3516], ["H", 0.3333, 1.0, 0.3305], ["H", 0.1667, 0.1667, 0.3305], ["H", 0.3333, 0.5, 0.3305], ["H", 0.5, 0.8333, 0.3305], ["H", 0.6667, 0.6667, 0.3305], ["H", 0.6667, 0.1667, 0.3305], ["H", 0.8333, 0.5, 0.3305], ["H", 0.0, 0.8333, 0.3305], ["H", 1.0, 0.3333, 0.3305], ["Ga", 0.9999, 0.499, 0.0008], ["Ga", 0.1702, 0.8383, 0.002], ["Ga", 0.005, 0.0079, 0.9972], ["Ga", 0.1753, 0.3407, 0.9985], ["Ga", 0.3306, 0.6679, 0.0018], ["Ga", 0.3381, 0.173, 0.0001], ["Ga", 0.5081, 0.5057, 0.9983], ["Ga", 0.6718, 0.8344, 0.0012], ["Ga", 0.5062, 0.9986, 0.0001], ["Ga", 0.6688, 0.3362, 0.0014], ["Ga", 0.8402, 0.6684, 0.9978], ["Ga", 0.8394, 0.1718, 0.0016], ["N", 0.1645, 0.668, 0.0142], ["N", 0.3405, 0.0051, 0.0131], ["N", 0.1714, 0.1725, 0.0128], ["N", 0.3407, 0.505, 0.0129], ["N", 0.5012, 0.832, 0.0136], ["N", 0.5036, 0.3387, 0.0134], ["N", 0.6742, 0.6674, 0.013], ["N", 0.8383, 0.0043, 0.0137], ["N", 0.6687, 0.168, 0.0134], ["N", 0.8365, 0.5028, 0.0134], ["N", 0.0023, 0.8385, 0.012], ["N", 0.0088, 0.3384, 0.0133], ["Ga", 0.166, 0.6665, 0.0542], ["Ga", 0.3348, 0.0013, 0.0536], ["Ga", 0.1666, 0.1672, 0.053], ["Ga", 0.3345, 0.4999, 0.0533], ["Ga", 0.5003, 0.8333, 0.0538], ["Ga", 0.5001, 0.3344, 0.0535], ["Ga", 0.6676, 0.666, 0.0532], ["Ga", 0.8347, 0.0006, 0.0535], ["Ga", 0.6666, 0.1666, 0.0537], ["Ga", 0.8339, 0.5013, 0.0536], ["Ga", 0.9991, 0.8341, 0.0528], ["Ga", 0.002, 0.3342, 0.0536], ["N", 0.0, 0.5, 0.0668], ["N", 0.1667, 0.8333, 0.0668], ["N", 0.0, 0.0, 0.0668], ["N", 0.1667, 0.3333, 0.0668], ["N", 0.3333, 0.6667, 0.0668], ["N", 0.3333, 0.1667, 0.0668], ["N", 0.5, 0.5, 0.0668], ["N", 0.6667, 0.8333, 0.0668], ["N", 0.5, 0.0, 0.0668], ["N", 0.6667, 0.3333, 0.0668], ["N", 0.8333, 0.6667, 0.0668], ["N", 0.8333, 0.1667, 0.0668], ["Ga", 0.0, 0.5, 0.1072], ["Ga", 0.1667, 0.8333, 0.1072], ["Ga", 0.0, 0.0, 0.1072], ["Ga", 0.1667, 0.3333, 0.1072], ["Ga", 0.3333, 0.6667, 0.1072], ["Ga", 0.3333, 0.1667, 0.1072], ["Ga", 0.5, 0.5, 0.1072], ["Ga", 0.6667, 0.8333, 0.1072], ["Ga", 0.5, 0.0, 0.1072], ["Ga", 0.6667, 0.3333, 0.1072], ["Ga", 0.8333, 0.6667, 0.1072], ["Ga", 0.8333, 0.1667, 0.1072], ["N", 0.1667, 0.6667, 0.1205], ["N", 0.3333, 1.0, 0.1205], ["N", 0.1667, 0.1667, 0.1205], ["N", 0.3333, 0.5, 0.1205], ["N", 0.5, 0.8333, 0.1205], ["N", 0.5, 0.3333, 0.1205], ["N", 0.6667, 0.6667, 0.1205], ["N", 0.8333, 1.0, 0.1205], ["N", 0.6667, 0.1667, 0.1205], ["N", 0.8333, 0.5, 0.1205], ["N", 0.0, 0.8333, 0.1205], ["N", 1.0, 0.3333, 0.1205], ["Ga", 0.1667, 0.6667, 0.1609], ["Ga", 0.3333, 1.0, 0.1609], ["Ga", 0.1667, 0.1667, 0.1609], ["Ga", 0.3333, 0.5, 0.1609], ["Ga", 0.5, 0.8333, 0.1609], ["Ga", 0.5, 0.3333, 0.1609], ["Ga", 0.6667, 0.6667, 0.1609], ["Ga", 0.8333, 1.0, 0.1609], ["Ga", 0.6667, 0.1667, 0.1609], ["Ga", 0.8333, 0.5, 0.1609], ["Ga", 0.0, 0.8333, 0.1609], ["Ga", 1.0, 0.3333, 0.1609], ["N", 0.0, 0.5, 0.1741], ["N", 0.1667, 0.8333, 0.1741], ["N", 0.0, 0.0, 0.1741], ["N", 0.1667, 0.3333, 0.1741], ["N", 0.3333, 0.6667, 0.1741], ["N", 0.3333, 0.1667, 0.1741], ["N", 0.5, 0.5, 0.1741], ["N", 0.6667, 0.8333, 0.1741], ["N", 0.5, 0.0, 0.1741], ["N", 0.6667, 0.3333, 0.1741], ["N", 0.8333, 0.6667, 0.1741], ["N", 0.8333, 0.1667, 0.1741], ["Ga", 0.0, 0.5, 0.2145], ["Ga", 0.1667, 0.8333, 0.2145], ["Ga", 0.0, 0.0, 0.2145], ["Ga", 0.1667, 0.3333, 0.2145], ["Ga", 0.3333, 0.6667, 0.2145], ["Ga", 0.3333, 0.1667, 0.2145], ["Ga", 0.5, 0.5, 0.2145], ["Ga", 0.6667, 0.8333, 0.2145], ["Ga", 0.5, 0.0, 0.2145], ["Ga", 0.6667, 0.3333, 0.2145], ["Ga", 0.8333, 0.6667, 0.2145], ["Ga", 0.8333, 0.1667, 0.2145], ["N", 0.1667, 0.6667, 0.2277], ["N", 0.3333, 1.0, 0.2277], ["N", 0.1667, 0.1667, 0.2277], ["N", 0.3333, 0.5, 0.2277], ["N", 0.5, 0.8333, 0.2277], ["N", 0.5, 0.3333, 0.2277], ["N", 0.6667, 0.6667, 0.2277], ["N", 0.8333, 1.0, 0.2277], ["N", 0.6667, 0.1667, 0.2277], ["N", 0.8333, 0.5, 0.2277], ["N", 0.0, 0.8333, 0.2277], ["N", 1.0, 0.3333, 0.2277], ["H", 0.3333, 1.0, 0.2488], ["H", 0.1667, 0.1667, 0.2488], ["H", 0.3333, 0.5, 0.2488], ["H", 0.5, 0.8333, 0.2488], ["H", 0.6667, 0.6667, 0.2488], ["H", 0.6667, 0.1667, 0.2488], ["H", 0.8333, 0.5, 0.2488], ["H", 0.0, 0.8333, 0.2488], ["H", 1.0, 0.3333, 0.2488], ["Al", 0.1451, 0.6619, 0.9501], ["O", 0.9391, 0.2973, 0.6687], ["N", 0.9913, 0.7318, 0.8154], ["O", 0.7858, 0.7256, 0.911], ["O", 0.3408, 0.6839, 0.6146], ["Ga", 0.3625, 0.5401, 0.945], ["N", 0.3739, 0.1274, 0.7185], ["O", 0.5623, 0.6414, 0.6691], ["N", 0.4172, 0.4775, 0.7114], ["O", 0.1302, 0.2938, 0.6184], ["Ga", 0.8307, 0.8366, 0.8772], ["Ga", 0.5618, 0.6557, 0.8315], ["Ga", 0.9612, 0.107, 0.8409], ["O", 0.3414, 0.7474, 0.8037], ["O", 0.2071, 0.2327, 0.7289], ["N", 0.0821, 0.0199, 0.6622], ["O", 0.9122, 0.1463, 0.7104], ["O", 0.8498, 0.4715, 0.9103], ["Ga", 0.0354, 0.6385, 0.7881], ["O", 0.9905, 0.5002, 0.8582], ["Ga", 0.9059, 0.6579, 0.9216], ["N", 0.6841, 0.7943, 0.7272], ["O", 0.5592, 0.9717, 0.8239], ["O", 0.2014, 0.507, 0.8949], ["Ga", 0.3228, 0.9854, 0.6328], ["O", 0.8345, 0.7042, 0.6235], ["O", 0.3105, 0.7978, 0.8741], ["Ga", 0.5566, 0.8676, 0.9389], ["O", 0.9703, 0.9868, 0.6137], ["O", 0.9099, 0.4314, 0.718], ["Al", 0.2465, 0.588, 0.7848], ["Ga", 0.8191, 0.9916, 0.6306], ["O", 0.5757, 0.7331, 0.7983], ["Ga", 0.6402, 0.6598, 0.6342], ["Ga", 0.2025, 0.8519, 0.8945], ["N", 0.4631, 0.6944, 0.9201], ["Ga", 0.4892, 0.9077, 0.7883], ["N", 0.8635, 0.0194, 0.8725], ["O", 0.7089, 0.4472, 0.8581], ["Ga", 0.1115, 0.8986, 0.8419], ["O", 0.7211, 0.9831, 0.919], ["Ga", 0.3462, 0.0057, 0.9501], ["O", 0.482, 0.4634, 0.8273], ["O", 0.6415, 0.3286, 0.7522], ["O", 0.9676, 0.3002, 0.8986], ["Ga", 0.9715, 0.0316, 0.6901], ["Al", 0.5489, 0.3574, 0.8404], ["Ga", 0.7904, 0.126, 0.8925], ["Ga", 0.4776, 0.1056, 0.6875], ["N", 0.3263, 0.1578, 0.6211], ["O", 0.3406, 0.0114, 0.9131], ["O", 0.2448, 0.6111, 0.6662], ["Ga", 0.2927, 0.3043, 0.83], ["O", 0.4865, 0.2725, 0.672], ["Ga", 0.1873, 0.6553, 0.6321], ["O", 0.2944, 0.9487, 0.8275], ["O", 0.2198, 0.2329, 0.9078], ["Ga", 0.1356, 0.3149, 0.8865], ["N", 0.8206, 0.1568, 0.6173], ["O", 0.9646, 0.7689, 0.8704], ["Ga", 0.8597, 0.7848, 0.7326], ["N", 0.1533, 0.8173, 0.6219], ["Ga", 0.3578, 0.5281, 0.6761], ["N", 0.0123, 0.0408, 0.9586], ["Ga", 0.001, 0.8853, 0.792], ["Ga", 0.1816, 0.1852, 0.9458], ["O", 0.6683, 0.8279, 0.617], ["Ga", 0.0767, 0.5993, 0.7305], ["Ga", 0.6699, 0.796, 0.7675], ["O", 0.6853, 0.1814, 0.869], ["O", 0.7303, 0.7074, 0.8485], ["O", 0.4889, 0.9706, 0.9611], ["O", 0.2689, 0.329, 0.6685], ["Al", 0.0224, 0.4956, 0.8936], ["O", 0.1802, 0.6679, 0.7624], ["Ga", 0.6557, 0.1554, 0.6287], ["Ga", 0.7702, 0.1234, 0.685], ["O", 0.1865, 0.9909, 0.8755], ["O", 0.8676, 0.2098, 0.825], ["N", 0.5203, 0.4886, 0.6188], ["Ga", 0.7828, 0.47, 0.7354], ["Ga", 0.5169, 0.1526, 0.7442], ["O", 0.6058, 0.0743, 0.7152], ["Ga", 0.3339, 0.1611, 0.8915], ["O", 0.2159, 0.3611, 0.9597], ["N", 0.6844, 0.8428, 0.9628], ["Ga", 0.0017, 0.3408, 0.7049], ["N", 0.1304, 0.2977, 0.8462], ["Ga", 0.5151, 0.3388, 0.9456], ["O", 0.5184, 0.3053, 0.908], ["Ga", 0.8543, 0.6262, 0.8455], ["Ga", 0.288, 0.7725, 0.6889], ["Ga", 0.3824, 0.834, 0.8388], ["O", 0.9281, 0.6097, 0.7561], ["O", 0.6474, 0.3102, 0.6175], ["O", 0.7583, 0.605, 0.7161], ["O", 0.2998, 0.4813, 0.7709], ["Ga", 0.6793, 0.1575, 0.8319], ["O", 0.5615, 0.2273, 0.8206], ["Ga", 0.5989, 0.6248, 0.7073], ["Ga", 0.9855, 0.319, 0.6323], ["O", 0.445, 0.6963, 0.852], ["Al", 0.3857, 0.101, 0.8059], ["O", 0.3901, 0.2579, 0.8589], ["O", 0.991, 0.5012, 0.9618], ["O", 0.0219, 0.9924, 0.8238], ["O", 0.4883, 0.0093, 0.6154], ["Al", 0.2729, 0.4148, 0.7378], ["N", 0.3457, 0.174, 0.9602], ["O", 0.4243, 0.7676, 0.708], ["O", 0.6123, 0.9304, 0.762], ["O", 0.6718, 0.3437, 0.9632], ["O", 0.0262, 0.4927, 0.6181], ["O", 0.0808, 0.5011, 0.8028], ["Ga", 0.1889, 0.0552, 0.7368], ["O", 0.3058, 0.1998, 0.8034], ["O", 0.844, 0.1881, 0.9637], ["N", 0.5182, 0.5119, 0.9574], ["Ga", 0.8411, 0.0216, 0.9489], ["O", 0.009, 0.941, 0.7185], ["O", 0.8475, 0.8207, 0.7701], ["O", 0.8351, 0.6645, 0.9589], ["O", 0.6403, 0.1434, 0.6658], ["Ga", 0.011, 0.8648, 0.636], ["Ga", 0.3651, 0.2888, 0.7001], ["O", 0.3547, 0.9421, 0.6684], ["O", 0.7994, 0.9824, 0.6687], ["O", 0.1595, 0.467, 0.7215], ["Ga", 0.5828, 0.8949, 0.7238], ["Ga", 0.6856, 0.3237, 0.8919], ["O", 0.4476, 0.0464, 0.7764], ["Ga", 0.6832, 0.6878, 0.9446], ["O", 0.7104, 0.2115, 0.9184], ["O", 0.2834, 0.6382, 0.9641], ["Ga", 0.0218, 0.3914, 0.8339], ["Ga", 0.1881, 0.1869, 0.6414], ["O", 0.1918, 0.8327, 0.9638], ["O", 0.1496, 0.9598, 0.7689], ["Ga", 0.4975, 0.3259, 0.6349], ["Ga", 0.8192, 0.3291, 0.9453], ["O", 0.1257, 0.7311, 0.7044], ["Ga", 0.37, 0.6719, 0.8869], ["N", 0.0919, 0.6834, 0.9148]]}, "definitions": "The barrier for holes is the channel's valence edge less the insulator's, and that for electrons is the insulator's conduction edge less the channel's. By our own rule, the glass's valence edge passes over one filled level for every 20 anions, which in oxides usually puts it 0.2 to 0.7 eV under the highest, and with nitrogen can put it further. Its conduction edge passes over up to as many empty levels that are spread over fewer than ten atoms.", "run_times": ["r²SCAN and HSE06 on the channel's crystal (4 atoms): 11 s on 16 vCPUs (Intel Xeon).", "melt, quench and vibrations of the glass with PET-MAD, 6 runs (123 atoms): 2,472 to 3,175 s each on 4 vCPUs (AMD EPYC).", "r²SCAN relaxation of the glass in the DFT code, 6 runs (123 atoms): 132 to 253 s each on 16 vCPUs (AMD EPYC, Intel Xeon).", "levels of the glass in the DFT code, once with HSE06 and twice with dielectric-dependent PBE0, 6 runs (123 atoms): 309 to 691 s each on 16 vCPUs (AMD EPYC, Intel Xeon).", "melt and quench of the insulator on the channel with PET-MAD, 10 runs (311 atoms): 1,195 to 1,805 s each on 16 vCPUs (AMD EPYC, Intel Xeon).", "r²SCAN relaxation of the stack in the DFT code, 10 runs (401 atoms): 343 to 696 s each on 16 vCPUs (AMD EPYC, Intel Xeon)."]}